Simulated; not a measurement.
{"material": "amorphous SiO₂/largely crystalline HfO₂ with an oxide layer of 50% Al and 50% Zr", "family": "dipole layers between amorphous silica and largely crystalline hafnia", "design": {"dopant": "Al", "codopant": "Zr", "share": 50}, "added_cations_1e14_per_cm2": {"Al": 3.63, "Zr": 3.63}, "method": "Learned potentials made this structure. NEP89 quenched the two films, and PET-MAD relaxed them, and then, with every mass set to 25 u, melted the middle of the stack at 5000 K, held it at 3200 K for 4.5 ps, cooled it to 1400 K in 9 ps and then to 100 K, and relaxed it. r²SCAN at 500 eV (PAW, Γ point, dipole correction) then relaxed it for up to 12 steps, towards 0.12 eV/Å. Atoms tagged 0 stayed where the potentials put them, and those tagged 2 moved as one body. The undoped stacks' and crystalline oxides' values were calculated beforehand in the DFT code, with the same PAW files. A threshold shift is the vacuum step of a blank, which is the same stack with a layer of HfO₂, less this stack's.", "check_against_measurements": "This method missed its check: for six elements, differences between mean shifts were 0.32 V off, where 0.25 was allowed and predicting no change gives 0.44. That supports a large change's direction, and not its size. The other quantities are unchecked. Measured with Al alone, in other stacks: +40 mV for each 10¹⁴/cm² (Suarez-Segovia et al., IEEE Electron Device Letters), and +0.12 V for 0.56 nm of its oxide (Zheng et al., IEEE Transactions on Electron Devices, 2022). No measured shift was compared for Zr.", "limits": "There is no silicon channel, gate metal or fixed charge, and the layer was put at the interface by hand. The potentials have no explicit long-range electrostatics. PET-MAD's energies favour large dipoles more than r²SCAN's do, so it probably exaggerates differences between layers. The slab's free faces can set its gap. The melt's height is fixed by an assumed volume for each oxide, which the added thickness mostly repeats.", "note": "This is one small glass. Its step scatters from glass to glass by 0.6 to 1.2 V, depending on the layer, so only the mean of many is a prediction. A state's shares are as the DFT code divides it among the atoms, and another division would give other shares.", "zero_of_the_shifts": "The blank only adds HfO₂ to HfO₂, which should shift nothing, yet its vacuum step lies 0.26 ± 0.05 V from that of the stack with no layer, for an unknown cause. So the zero of these shifts is unsure by about that much, and those from the blank were mostly more negative than the measured ones.", "threshold_shift_of_all_cells_V": {"mean": 0.092, "standard_error": 0.076, "cells": 128, "mean_from_the_stack_with_no_layer": 0.357}, "r2SCAN": {"vacuum_step_hafnia_less_silica_eV": -1.562, "slab_gap_eV": 4.322, "highest_filled_state_shares": {"O": 0.96, "Si": 0.03, "Hf": 0.0, "Al": 0.0, "Zr": 0.01}, "lowest_empty_state_shares": {"O": 0.38, "Si": 0.0, "Hf": 0.51, "Al": 0.0, "Zr": 0.11}, "threshold_shift_V": 0.766, "largest_force_left_eV_per_angstrom": 0.051, "dopants": {"Al": {"effective_coordination_number": 4.36, "oxygen_bond_angstrom": 1.81, "share_of_its_oxygens_on_Si": 0.33, "share_of_its_oxygens_on_Hf": 0.67}, "Zr": {"effective_coordination_number": 4.77, "oxygen_bond_angstrom": 2.052, "share_of_its_oxygens_on_Si": 0.19, "share_of_its_oxygens_on_Hf": 0.69}}, "Si_O_Si_bridges": 44, "oxygens_on_one_Si": 9, "O_O_bonds": 0}, "structure_from_the_learned_potentials": {"cell_angstrom": [10.5, 10.5, 29.0], "elements": "O Si O O Si O O O Si O O O Si Si O O Si O O Si Si Si O O O O O O O Si Si O O Si O Si Si O Si O O O O O O O Si O O Si O Si O Si O Si O O O Si O O O Si O O Si Si O O O O O O Hf O O Hf O Hf O Hf O O Hf O O O O O O Hf O O Hf Hf O O Hf O Hf O O O O O O Hf Hf Hf O Hf O Hf Hf O Hf O O O O Hf O O O Hf Hf O O Hf O O O Hf O O Hf O O O Hf O O O Al Zr Al O Zr O O Zr O Al O O O Al Zr O O O O O O O", "tags": "1110100111100111100000000110110111001101000010001111101001101001000010112221222212112121221121211111221121111122211211221122122112221211122212211111111111111111111111", "positions_angstrom": [[9.576, 9.038, 10.608], [8.255, 2.353, 13.218], [5.943, 6.104, 9.235], [5.727, 4.44, 7.4], [5.91, 8.268, 11.145], [9.86, 3.636, 6.0], [4.069, 10.345, 7.738], [1.049, 9.235, 12.345], [0.57, 1.768, 12.11], [6.842, 3.729, 9.661], [1.236, 7.571, 10.215], [3.89, 1.062, 5.396], [5.192, 7.603, 6.184], [6.262, 0.787, 12.164], [1.169, 4.924, 10.335], [3.176, 5.919, 9.307], [1.581, 6.215, 9.405], [2.062, 2.992, 5.749], [9.553, 6.292, 6.158], [6.739, 4.906, 8.557], [4.602, 10.347, 6.193], [10.162, 10.208, 6.626], [0.714, 2.523, 7.936], [4.682, 3.587, 5.312], [3.867, 2.398, 7.655], [7.331, 3.594, 12.775], [2.192, 1.122, 12.233], [0.279, 1.008, 5.828], [8.72, 2.045, 9.012], [8.466, 8.606, 9.482], [3.622, 2.554, 6.035], [2.738, 3.014, 15.505], [3.248, 3.357, 11.213], [6.462, 7.444, 13.954], [6.201, 0.14, 6.361], [4.479, 6.776, 9.028], [0.264, 8.211, 11.38], [0.542, 1.604, 10.409], [4.22, 1.172, 8.68], [3.463, 1.016, 10.047], [7.399, 4.626, 5.424], [4.439, 8.884, 5.486], [8.222, 4.952, 7.871], [5.248, 6.187, 5.389], [5.85, 1.439, 8.891], [1.017, 6.368, 7.865], [5.783, 4.693, 5.807], [9.318, 7.638, 8.494], [0.65, 1.265, 13.898], [2.007, 4.31, 11.597], [5.795, 7.31, 12.456], [3.461, 1.761, 11.48], [2.138, 7.313, 14.335], [8.778, 4.847, 6.324], [4.816, 1.529, 12.318], [7.301, 9.563, 6.864], [8.658, 9.953, 6.085], [0.971, 3.385, 12.487], [2.449, 5.519, 12.624], [10.303, 7.266, 7.249], [7.166, 1.419, 11.001], [10.142, 0.188, 8.18], [4.367, 7.405, 7.554], [7.174, 2.14, 9.57], [7.586, 9.566, 8.466], [0.325, 8.695, 6.596], [10.347, 1.604, 8.947], [0.586, 2.57, 6.321], [7.321, 7.966, 10.42], [6.732, 8.081, 6.461], [5.9, 9.765, 11.766], [4.64, 7.968, 10.169], [8.683, 9.46, 21.674], [5.184, 6.737, 21.873], [1.685, 8.211, 23.259], [7.115, 8.024, 19.469], [3.426, 1.816, 23.682], [10.431, 0.375, 22.152], [5.177, 4.208, 21.676], [10.431, 5.624, 22.16], [10.43, 2.379, 16.634], [5.186, 8.211, 23.263], [1.275, 2.463, 19.072], [1.383, 0.339, 17.795], [6.932, 0.373, 22.16], [3.433, 5.458, 20.051], [6.93, 1.813, 23.688], [6.599, 2.86, 19.384], [10.434, 9.506, 23.626], [1.682, 6.737, 21.871], [7.206, 1.078, 13.467], [8.534, 4.15, 19.564], [1.68, 1.487, 21.867], [0.183, 9.46, 15.411], [8.678, 2.96, 23.264], [0.62, 8.998, 17.548], [3.735, 0.084, 19.897], [9.024, 2.931, 14.582], [4.452, 3.969, 16.041], [1.544, 4.924, 17.706], [1.678, 2.959, 23.26], [6.937, 9.507, 23.636], [0.642, 5.114, 14.755], [9.007, 2.547, 18.564], [3.433, 7.067, 23.682], [3.23, 9.849, 15.305], [3.471, 2.922, 19.82], [5.019, 4.126, 19.597], [4.17, 8.556, 16.45], [6.641, 6.465, 18.144], [10.43, 1.812, 23.684], [3.432, 5.624, 22.158], [8.683, 6.738, 21.872], [2.983, 1.382, 18.609], [1.748, 4.352, 19.575], [8.681, 1.49, 21.87], [1.465, 6.225, 16.316], [5.238, 4.944, 17.753], [3.436, 9.509, 23.634], [10.435, 7.065, 23.687], [8.134, 4.921, 17.716], [8.835, 9.278, 19.56], [5.189, 9.458, 21.678], [5.182, 1.486, 21.874], [6.846, 5.39, 20.006], [8.685, 8.211, 23.26], [6.931, 5.622, 22.161], [10.342, 5.032, 19.999], [7.254, 7.589, 16.699], [3.431, 0.373, 22.157], [6.921, 4.255, 23.637], [1.688, 9.458, 21.673], [4.858, 7.59, 18.275], [5.178, 2.961, 23.262], [6.839, 0.046, 19.783], [10.017, 0.401, 19.803], [5.322, 9.098, 19.553], [8.672, 4.21, 21.679], [6.936, 7.063, 23.688], [1.678, 4.208, 21.677], [8.729, 8.509, 15.814], [10.424, 4.255, 23.633], [3.427, 4.258, 23.634], [7.455, 1.406, 16.7], [10.47, 1.519, 18.378], [6.274, 1.275, 18.174], [3.691, 6.232, 14.151], [4.766, 4.791, 14.041], [0.844, 2.98, 14.976], [7.474, 8.667, 14.24], [10.42, 8.205, 19.212], [8.366, 3.14, 16.506], [4.524, 2.254, 17.518], [1.005, 6.272, 13.418], [7.231, 6.08, 14.265], [10.344, 6.978, 12.37], [9.036, 9.642, 17.488], [6.526, 4.523, 13.977], [1.594, 9.929, 14.122], [2.338, 7.982, 17.157], [4.982, 7.554, 14.796], [5.069, 10.037, 17.671], [3.42, 5.742, 15.88], [10.213, 7.275, 16.506], [6.476, 3.68, 15.58], [9.432, 1.838, 12.244]]}, "structure_after_r2SCAN": {"cell_angstrom": [10.5, 10.5, 29.0], "elements": "O Si O O Si O O O Si O O O Si Si O O Si O O Si Si Si O O O O O O O Si Si O O Si O Si Si O Si O O O O O O O Si O O Si O Si O Si O Si O O O Si O O O Si O O Si Si O O O O O O Hf O O Hf O Hf O Hf O O Hf O O O O O O Hf O O Hf Hf O O Hf O Hf O O O O O O Hf Hf Hf O Hf O Hf Hf O Hf O O O O Hf O O O Hf Hf O O Hf O O O Hf O O Hf O O O Hf O O O Al Zr Al O Zr O O Zr O Al O O O Al Zr O O O O O O O", "tags": "1110100111100111100000000110110111001101000010001111101001101001000010112221222212112121221121211111221121111122211211221122122112221211122212211111111111111111111111", "positions_angstrom": [[9.544, 9.111, 10.547], [8.031, 2.456, 13.097], [5.935, 6.096, 9.247], [5.727, 4.44, 7.4], [5.857, 8.283, 11.097], [9.86, 3.636, 6.0], [4.069, 10.345, 7.738], [0.965, 9.237, 12.297], [0.432, 1.836, 12.101], [6.837, 3.72, 9.649], [1.211, 7.583, 10.201], [3.89, 1.062, 5.396], [5.192, 7.603, 6.184], [6.159, 0.786, 12.125], [1.113, 4.935, 10.3], [3.169, 5.933, 9.34], [1.572, 6.226, 9.398], [2.062, 2.992, 5.749], [9.553, 6.292, 6.158], [6.739, 4.906, 8.557], [4.602, 10.347, 6.193], [10.162, 10.208, 6.626], [0.714, 2.523, 7.936], [4.682, 3.587, 5.312], [3.867, 2.398, 7.655], [7.009, 3.634, 12.701], [2.069, 1.212, 12.258], [0.279, 1.008, 5.828], [8.708, 2.03, 9.0], [8.438, 8.6, 9.467], [3.622, 2.554, 6.035], [2.309, 2.964, 15.479], [3.166, 3.408, 11.257], [6.076, 7.41, 13.903], [6.201, 0.14, 6.361], [4.479, 6.776, 9.028], [0.19, 8.235, 11.305], [0.476, 1.602, 10.425], [4.22, 1.172, 8.68], [3.419, 1.079, 10.036], [7.399, 4.626, 5.424], [4.439, 8.884, 5.486], [8.222, 4.952, 7.871], [5.248, 6.187, 5.389], [5.845, 1.427, 8.867], [1.017, 6.368, 7.865], [5.783, 4.693, 5.807], [9.318, 7.638, 8.494], [0.351, 1.251, 13.811], [1.9, 4.337, 11.597], [5.615, 7.279, 12.348], [3.351, 1.792, 11.49], [1.73, 7.332, 14.34], [8.778, 4.847, 6.324], [4.717, 1.528, 12.303], [7.301, 9.563, 6.864], [8.658, 9.953, 6.085], [0.853, 3.441, 12.483], [2.221, 5.601, 12.615], [10.303, 7.266, 7.249], [7.094, 1.418, 10.982], [10.142, 0.188, 8.18], [4.367, 7.405, 7.554], [7.164, 2.134, 9.547], [7.586, 9.566, 8.466], [0.325, 8.695, 6.596], [10.347, 1.604, 8.947], [0.586, 2.57, 6.321], [7.3, 7.976, 10.43], [6.732, 8.081, 6.461], [5.814, 9.767, 11.732], [4.621, 8.029, 10.08], [8.023, 9.35, 21.57], [4.524, 6.627, 21.769], [1.025, 8.101, 23.155], [6.524, 7.93, 19.416], [2.766, 1.705, 23.579], [9.771, 0.265, 22.049], [4.517, 4.098, 21.573], [9.771, 5.514, 22.056], [9.94, 2.271, 16.56], [4.526, 8.1, 23.16], [0.676, 2.358, 18.983], [0.811, 0.239, 17.744], [6.272, 0.263, 22.056], [2.803, 5.338, 19.937], [6.27, 1.703, 23.584], [6.017, 2.755, 19.371], [9.774, 9.396, 23.522], [1.022, 6.626, 21.767], [7.107, 1.105, 13.415], [7.891, 3.998, 19.479], [1.02, 1.377, 21.763], [-0.292, 9.4, 15.365], [8.018, 2.85, 23.16], [0.109, 8.883, 17.547], [3.108, -0.022, 19.778], [8.694, 3.029, 14.514], [4.023, 3.924, 15.946], [1.008, 4.804, 17.578], [1.018, 2.849, 23.156], [6.277, 9.396, 23.532], [0.288, 5.099, 14.648], [8.415, 2.408, 18.458], [2.773, 6.957, 23.579], [2.808, 9.858, 15.319], [2.848, 2.806, 19.764], [4.393, 4.005, 19.486], [3.69, 8.464, 16.374], [6.1, 6.381, 18.078], [9.77, 1.702, 23.58], [2.772, 5.514, 22.054], [8.023, 6.627, 21.768], [2.412, 1.312, 18.509], [1.106, 4.241, 19.476], [8.021, 1.38, 21.767], [1.029, 6.177, 16.252], [4.709, 4.865, 17.662], [2.776, 9.399, 23.53], [9.775, 6.954, 23.583], [7.559, 4.797, 17.641], [8.24, 9.168, 19.479], [4.529, 9.348, 21.574], [4.522, 1.376, 21.77], [6.218, 5.288, 19.911], [8.025, 8.1, 23.157], [6.271, 5.512, 22.057], [9.701, 4.903, 19.893], [6.779, 7.542, 16.676], [2.771, 0.263, 22.053], [6.261, 4.145, 23.534], [1.028, 9.348, 21.569], [4.318, 7.499, 18.175], [4.518, 2.851, 23.158], [6.232, -0.049, 19.72], [9.416, 0.3, 19.75], [4.727, 9.016, 19.468], [8.012, 4.1, 21.576], [6.276, 6.953, 23.584], [1.018, 4.098, 21.573], [8.272, 8.447, 15.772], [9.764, 4.145, 23.53], [2.767, 4.148, 23.531], [6.903, 1.335, 16.593], [9.891, 1.386, 18.302], [5.746, 1.196, 18.092], [3.304, 6.218, 14.094], [4.384, 4.778, 13.988], [0.414, 2.965, 14.957], [7.041, 8.66, 14.216], [9.828, 8.092, 19.178], [7.884, 3.035, 16.412], [4.022, 2.224, 17.506], [0.684, 6.27, 13.35], [6.825, 6.052, 14.292], [10.129, 7.016, 12.234], [8.536, 9.593, 17.434], [6.14, 4.494, 13.913], [1.194, 9.856, 14.155], [1.847, 7.933, 17.116], [4.552, 7.538, 14.65], [4.549, 9.953, 17.595], [3.006, 5.725, 15.815], [9.753, 7.197, 16.454], [6.04, 3.593, 15.477], [9.283, 2.087, 12.152]]}, "run_times": ["melt and quench of 2 cells with the learned potential PET-MAD, 64 runs (166 atoms): 2,160 to 4,729 s each on 4 vCPUs (Intel Xeon).", "r²SCAN relaxation, 128 runs (166 atoms): 83 to 837 s each on 16 vCPUs (AMD EPYC, Intel Xeon).", "HSE06 single point, 4 runs (166 atoms): 379 to 714 s each on 16 vCPUs (AMD EPYC, Intel Xeon)."]}